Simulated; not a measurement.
{"formula": "Hf3RhAu2Al3", "space_group": "P-62m", "property": "Bader charges", "method": {"name": "r²SCAN, with Bader's analysis of the density", "program": "our DFT code", "known_error": "In our tests on over 100 crystals, our DFT code's and VASP's mean charges of an element differed by 0.01 e in the median, and by about 0.3 e at most, in perchlorates, where our DFT code's match a calculation with all the electrons."}, "notes": ["A Bader charge is not an oxidation state: in a salt it's usually smaller, and in an alloy it also counts how the atoms share the space.", "Our own script averages the atoms' charges, and gives any maximum of the density on a bond between two like atoms of a non-metal or metalloid to those atoms.", "Electrons between the atoms, as in an electride, count as an atom's unless the density has a maximum there.", "The values leave out spin–orbit coupling."], "structure": {"cell": {"a": 6.694, "c": 4.101}, "sites": [["Hf", "3f", 0.4109, 0, 0], ["Rh", "1a", 0, 0, 0], ["Au", "2d", "1/3", "2/3", 0.5], ["Al", "3g", 0.7602, 0, 0.5]], "relaxed_in": "r²SCAN", "starting_structure": "a calculated one from the Open Quantum Materials Database"}, "values": {"mean_charges_e": {"Hf": 1.72, "Rh": -3.7, "Au": -3.02, "Al": 1.53}, "mean_basin_volumes_Å3": {"Hf": 14.3, "Rh": 31.0, "Au": 30.0, "Al": 8.4}}, "ground_state": {"method": "r²SCAN", "program": "our DFT code", "energy_above_hull_meV_per_atom": 0, "magnetic_order": "none"}, "run_times": {"this_property": ["Our DFT code, r²SCAN single point with Bader charges (9 atoms, 768 k-points): 40 s on 4 vCPUs (AMD EPYC)."]}}